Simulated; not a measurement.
{"formula": "La3Rh4Zn7", "space_group": "C2/m", "property": "optical response and colour of a metal", "method": {"name": "r²SCAN", "program": "dft", "known_error": "In our tests on 21 metals, its reflectance near 633 nm missed the measured one by 4 percentage points in the median, but by 19 to 28 in copper, TiN and AuAl₂, and in an earlier test by 38 in VN."}, "notes": ["The spectrum is that of independent particles, without local fields or spin–orbit coupling. The free electrons' damping isn't calculated, but taken as 0.1 eV. The transitions between bands are smeared by 0.1 eV, and their lifetimes, which would smooth peaks and dips, are left out.", "A reflectance is a flat surface's at normal incidence, and the colour is that of its mirror reflection in daylight. They and ε are means over polarisations. The film is free-standing and has that mean ε, and the sunlight is AM1.5G. The sphere is far smaller than the wavelength, and a value for a range is a mean over photon energy.", "r²SCAN misplaces the f levels of La, so the transitions from or to them are unreliable.", "The lowest plasmon is taken as the first energy at which ε₁ rises through zero with an ε₂ under 2, or under 5 if that zero is sharp. The strongest peak of energy loss can lie far higher. Over 8 eV ε₁ often grazes zero, so the plasmon can be many eV wide, and another zero could have counted. Its energy hasn't been tested against measurement."], "structure": {"cell": {"a": 15.124, "b": 4.344, "c": 9.512, "beta": 123.55}, "sites": [["La", "2a", 0, 0, 0], ["La", "4i", 0.3032, 0, 0.2985], ["Rh", "4i", 0.1003, 0, 0.8141], ["Rh", "4i", 0.3133, 0, 0.6875], ["Zn", "2c", 0, 0, 0.5], ["Zn", "4i", 0.1301, 0, 0.3991], ["Zn", "4i", 0.317, 0, 0.9804], ["Zn", "4i", 0.4921, 0, 0.7255]], "relaxed_in": "r²SCAN", "starting_structure": "a calculated one from the Alexandria database"}, "values": {"unscreened_plasma_energy_of_free_electrons_eV": 3.4, "least_unscreened_plasma_energy_over_polarisations_eV": 2.22, "polarisation_of_plasmon_and_onset": "in the direction in which the crystal conducts best", "lowest_plasmon_eV": 12.9, "interband_onset_eV": null, "reflectance_percent": {"450 nm": 55, "550 nm": 56, "633 nm": 56, "650 nm": 57}, "permittivity_at_633_nm": {"ε1": -2.8, "ε2": 20}, "interband_ε2": {"0.5 eV": 90, "0.75 eV": 56, "1 eV": 43, "1.25 eV": 32, "1.5 eV": 26, "2 eV": 20, "3 eV": 13, "5 eV": 6.8}, "plasmonic_quality_−ε1/ε2_at_633_nm": 0.14, "colour_CIELAB": {"L*": 79, "a*": 0, "b*": 1, "C*": 1}, "sunlight_absorbed_by_an_opaque_piece_percent": 39, "daylight_through_a_10_nm_film_percent": 23, "width_of_hyperbolic_range_eV": 0.0, "absorption_of_a_small_sphere_in_water_um2_per_um3": {"400 to 700 nm": 16, "700 to 1350 nm": 5.0}, "mean_interband_ε2_from_800_to_2500_nm": 46}, "ground_state": {"method": "r²SCAN", "program": "dft", "energy_above_hull_meV_per_atom": 72, "magnetic_order": "none"}, "notes_on_the_results": {"notes": ["The free electrons' plasma energy is 3.40 eV (3.9 along b, 3.8 at 5° from a and 2.2 nearly perpendicular to the ab plane). The plasmon is given for light polarised in the direction in which the crystal conducts best. That polarisation's ε₁ first rises through zero at 7.11 eV, but with an ε₂ of 4.2 that is too damped to count as a plasmon. With such a loss a zero counts only if its width is under a fifth of its energy, and this one's width is more than that energy. The lowest zero that is sharp, or has little loss, is the plasmon at 12.90 eV.", "For light polarised in the direction in which the crystal conducts best, the ε₂ of the transitions between bands is already over 1 at 0.3 eV, the lowest energy that is looked at, so no onset is given. A clear window, in which it stays under 1 just above the plasmon, is looked for only where the plasmon lies under 5 eV.", "At 633 nm, depending on the polarisation, the reflectance runs from 54 to 58%, a contrast of 4 points.", "The absorption of a small sphere of it in water has no strong, clear peak between 0.5 and 5 eV, but rises to 77 μm² per μm³ by 5 eV. The sphere's plasmon needs ε₁ near −3.5 and a small ε₂.", "From 6.71 eV to 7.61 eV, ε₁ is negative for one polarisation and positive for another, and that is the widest of several such stretches. But to count as hyperbolic it has to be larger in size than ε₂ in both, and no such range is 0.05 eV wide. Within that stretch it comes nearest at 7.32 eV, where ε is −0.65 + 4.7i at 23° from c and 0.24 + 3.8i at 57° from a."]}, "run_times": {"this_property": ["r²SCAN single point with independent-particle optics (14 atoms, 240 k-points, 226 bands, k·p interpolation between the k-points): 2.0 min on 16 vCPUs (AMD EPYC)."]}}